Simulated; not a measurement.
{"formula": "TiFeCoNi", "space_group": "Pmmm", "property": "orbital make-up of the electronic states", "method": {"name": "r²SCAN, with Löwdin's projections of the states", "program": "our DFT code", "known_error": "In our tests on 61 crystals, our DFT code and VASP agreed within 0.05 eV on a centre and 1 point on a share nine times in ten, but another choice of orbitals often changes a share by 10 to 60% of itself, and typically moves a centre by 0.1 eV, or by 0.3 for an early metal's d and 0.7 for a metal's p."}, "notes": ["Our DFT code projects the states on free atoms' orbitals, made orthogonal by Löwdin's method, and our own script averages over energy, so counts and shares are approximate.", "A shell's centre is the mean energy of the middle 80% of its filled states, over all its element's atoms, and its marks are the means around their 10% and 90% points. Its count includes its share of the bonds, so a formally empty shell has one too.", "Energies are from the Fermi level, and states are counted down to −12 eV, or −17 for Ti 3d. A shell may have gaps between its marks, so its centre is a mean and needn't be a level. Weight in a distant band can pull a mark far out, and the centre too.", "Densities of states are of both spins, and are converged to about 5%, except beside narrow peaks and in dips. Those at the Fermi level are averaged over about 0.1 eV, so beside a steep edge they take in its tail.", "The rest of the states lies in shells that aren't named, such as most elements' outer s, or in no orbital, as between the atoms. Most metals' empty p shells aren't projected on, so their neighbours' counts and shares take in part of that weight.", "The remaining notes are on the crystal's structure and ground state.", "r²SCAN puts the magnetic metals Cr, Fe and Co too low in energy beside many of their compounds, so one that has been made can seem unstable, most of all where that element is among its competing phases.", "r²SCAN can give a metal moments that are too large, or that the real one lacks, and can choose the wrong order."], "values": {"filled_shells": {"Ti 3d": {"electrons_per_atom": 3.0, "centre_eV": -2.58, "lower_mark_eV": -4.6, "upper_mark_eV": -0.6}, "Fe 3d": {"electrons_per_atom": 6.8, "centre_eV": -2.72, "lower_mark_eV": -4.5, "upper_mark_eV": -0.7}, "Co 3d": {"electrons_per_atom": 7.8, "centre_eV": -2.4, "lower_mark_eV": -4.1, "upper_mark_eV": -1.0}, "Ni 3d": {"electrons_per_atom": 8.8, "centre_eV": -2.33, "lower_mark_eV": -3.9, "upper_mark_eV": -1.1}}, "states_at_the_fermi_level_per_eV_per_atom": 0.52, "mean_states_per_eV_per_atom_in_ranges_from_the_fermi_level": {"−1.5 to 0 eV": 1.1, "−0.3 to 0 eV": 0.61, "0 to 0.3 eV": 0.48, "0 to 1.5 eV": 0.94}, "shares_at_the_fermi_level_percent": {"Fe 3d": 35, "Co 3d": 23, "Ti 3d": 20, "Ni 3d": 13, "the rest": 10}, "states_at_the_fermi_level_per_eV_per_atom_of_its_element": {"Ti 3d": 0.42, "Fe 3d": 0.73, "Co 3d": 0.48, "Ni 3d": 0.27}}, "structure": {"cell": {"a": 3.471, "b": 3.721, "c": 3.68}, "sites": [["Ti", "1a", 0, 0, 0], ["Fe", "1g", 0, 0.5, 0.5], ["Co", "1f", 0.5, 0.5, 0], ["Ni", "1d", 0.5, 0, 0.5]], "relaxed_in": "r²SCAN", "starting_structure": "a calculated one from the Alexandria database"}, "ground_state": {"method": "r²SCAN", "program": "our DFT code", "energy_above_hull_meV_per_atom": 108, "magnetic_order": "ferrimagnetic"}, "notes_on_the_results": {"notes": ["Within 1.5 eV of the Fermi level the density of states, per eV and atom and averaged over about 0.1 eV, is highest (1.84) at the lower end of that range. Within 1.5 eV of the Fermi level it is lowest (0.44) at +0.35 eV."]}, "run_times": {"this_property": ["Our DFT code, r²SCAN single point with density of states (4 atoms, 10×10×10 k-mesh, 6,156-point k-mesh for the density of states, spin-polarised): 35 s on 16 vCPUs (AMD EPYC)."]}}